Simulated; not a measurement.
{"series": "Responses to fields and strains: ZrO2 with 2 Ge on cation sites and 2 X on cation sites, in a cell of 32 formula units, stress-free", "what_changes": "the element X", "about": "These values are gathered from the members' own records, and the series may have further members that aren't given here. A pair of members is compared in the methods that have both. The methods disagree on it if two put it in opposite orders, each by more than any stated margin, and it's otherwise too close to tell if one is within that margin. Signs are counted likewise. A percentage is null where the mean size is within the margin. Agreement between methods doesn't show that they're right.", "quantities": [{"quantity": "the polar phase's mean static permittivity", "methods_and_checks": ["DFT, for one domain at 0 K, from structures that the learned potential PET-MAD proposed. Each functional has its own relaxations. Against measurements, the static permittivity of stress-free cells in r²SCAN+rVV10 had errors of −31 to +145% (8 values) in HfO2 and its alloys and −11 to +27% (6 values) in ZrO2 and its alloys."], "members": [{"member": "Ce", "note": "In HSE06 the polar cell lies 30% of the way from the pure phase to the tetragonal phase, so its piezoelectric constants can be far from an undistorted one's. The polar phase's ions don't respond linearly to fields of ±1 MV/cm in r²SCAN+rVV10, so its linear values may hold only for much smaller ones.", "r²SCAN+rVV10": 32.6, "PBEsol": 31.6, "LDA": 32.1, "HSE06": 34.2}, {"member": "Ti", "note": "In r²SCAN+rVV10, r²SCAN and HSE06 the polar cell lies 34 to 37% of the way from the pure phase to the tetragonal phase, so its piezoelectric constants can be far from an undistorted one's. The polar phase's ions don't respond linearly to fields of ±1 MV/cm in r²SCAN+rVV10, so its linear values may hold only for much smaller ones.", "r²SCAN+rVV10": 33.8, "r²SCAN": 33.3, "PBEsol": 34.7, "LDA": 29.7, "HSE06": 31.2}, {"member": "Sn", "note": "In r²SCAN and HSE06 the polar cell lies 28 to 31% of the way from the pure phase to the tetragonal phase, so its piezoelectric constants can be far from an undistorted one's.", "r²SCAN+rVV10": 29.5, "r²SCAN": 30.8, "PBEsol": 29.5, "LDA": 27.0, "HSE06": 30.4}], "agreement": {"margin": 0.3, "all methods": {"on_each_member's_sign": {"agree": 3, "disagree": 0}, "on_each_pair's_order": {"agree": 2, "disagree": 1}}, "PBEsol against r²SCAN+rVV10": {"on_each_member's_sign": {"agree": 3, "disagree": 0}, "on_each_pair's_order": {"agree": 3, "disagree": 0}, "mean_difference": -0.0333, "mean_absolute_difference_as_percent_of_the_mean_size": 2.0}, "LDA against r²SCAN+rVV10": {"on_each_member's_sign": {"agree": 3, "disagree": 0}, "on_each_pair's_order": {"agree": 2, "disagree": 1}, "mean_difference": -2.37, "mean_absolute_difference_as_percent_of_the_mean_size": 7.4, "mean_absolute_difference_in_changes_between_members_as_percent_of_their_mean_size": 83.7}, "HSE06 against r²SCAN+rVV10": {"on_each_member's_sign": {"agree": 3, "disagree": 0}, "on_each_pair's_order": {"agree": 2, "disagree": 1}, "mean_difference": -0.0333, "mean_absolute_difference_as_percent_of_the_mean_size": 5.3, "mean_absolute_difference_in_changes_between_members_as_percent_of_their_mean_size": 97.7}, "r²SCAN against r²SCAN+rVV10": {"on_each_member's_sign": {"agree": 2, "disagree": 0}, "on_each_pair's_order": {"agree": 1, "disagree": 0}, "mean_difference": 0.4, "mean_absolute_difference_as_percent_of_the_mean_size": 2.8, "mean_absolute_difference_in_changes_between_members_as_percent_of_their_mean_size": 41.9}}}, {"quantity": "the polar phase's e33, in C/m²", "methods_and_checks": ["DFT, for one domain at 0 K, from structures that the learned potential PET-MAD proposed. Each functional has its own relaxations. Signs are for an axis along the polarisation, as counted from the fluorite structure. This quantity wasn't checked against measurements in HfO2 or ZrO2."], "members": [{"member": "Ce", "note": "In HSE06 the polar cell lies 30% of the way from the pure phase to the tetragonal phase, so its piezoelectric constants can be far from an undistorted one's. The polar phase's ions don't respond linearly to fields of ±1 MV/cm in r²SCAN+rVV10, so its linear values may hold only for much smaller ones.", "r²SCAN+rVV10": -2.79, "PBEsol": -2.15, "LDA": -3.02, "HSE06": -2.35}, {"member": "Ti", "note": "In r²SCAN+rVV10, r²SCAN and HSE06 the polar cell lies 34 to 37% of the way from the pure phase to the tetragonal phase, so its piezoelectric constants can be far from an undistorted one's. The polar phase's ions don't respond linearly to fields of ±1 MV/cm in r²SCAN+rVV10, so its linear values may hold only for much smaller ones.", "r²SCAN+rVV10": -2.23, "r²SCAN": -2.0, "PBEsol": -2.76, "LDA": -2.52, "HSE06": -2.12}, {"member": "Sn", "note": "In r²SCAN and HSE06 the polar cell lies 28 to 31% of the way from the pure phase to the tetragonal phase, so its piezoelectric constants can be far from an undistorted one's.", "r²SCAN+rVV10": -2.71, "r²SCAN": -2.55, "PBEsol": -2.35, "LDA": -2.37, "HSE06": -2.83}], "agreement": {"margin": 0.015, "all methods": {"on_each_member's_sign": {"agree": 3, "disagree": 0}, "on_each_pair's_order": {"agree": 0, "disagree": 3}}, "PBEsol against r²SCAN+rVV10": {"on_each_member's_sign": {"agree": 3, "disagree": 0}, "on_each_pair's_order": {"agree": 0, "disagree": 3}, "mean_difference": 0.157, "mean_absolute_difference_as_percent_of_the_mean_size": 19.8, "mean_absolute_difference_in_changes_between_members_as_percent_of_their_mean_size": 208.9}, "LDA against r²SCAN+rVV10": {"on_each_member's_sign": {"agree": 3, "disagree": 0}, "on_each_pair's_order": {"agree": 2, "disagree": 1}, "mean_difference": -0.06, "mean_absolute_difference_as_percent_of_the_mean_size": 11.1, "mean_absolute_difference_in_changes_between_members_as_percent_of_their_mean_size": 112.5}, "HSE06 against r²SCAN+rVV10": {"on_each_member's_sign": {"agree": 3, "disagree": 0}, "on_each_pair's_order": {"agree": 2, "disagree": 1}, "mean_difference": 0.143, "mean_absolute_difference_as_percent_of_the_mean_size": 8.7, "mean_absolute_difference_in_changes_between_members_as_percent_of_their_mean_size": 100.0}, "r²SCAN against r²SCAN+rVV10": {"on_each_member's_sign": {"agree": 2, "disagree": 0}, "on_each_pair's_order": {"agree": 1, "disagree": 0}, "mean_difference": 0.195, "mean_absolute_difference_as_percent_of_the_mean_size": 7.9, "mean_absolute_difference_in_changes_between_members_as_percent_of_their_mean_size": 14.6}}}, {"quantity": "the polar phase's d33 with its plane clamped, in pm/V", "methods_and_checks": ["DFT, for one domain at 0 K, from structures that the learned potential PET-MAD proposed. Each functional has its own relaxations. Signs are for an axis along the polarisation, as counted from the fluorite structure. This quantity wasn't checked against measurements in HfO2 or ZrO2."], "members": [{"member": "Ce", "note": "In HSE06 the polar cell lies 30% of the way from the pure phase to the tetragonal phase, so its piezoelectric constants can be far from an undistorted one's. The polar phase's softest strain has a modulus of 39 GPa in r²SCAN+rVV10, 47 GPa in PBEsol, 53 GPa in LDA and 11 GPa in HSE06, so the constants d that involve it are uncertain. The polar phase's ions don't respond linearly to fields of ±1 MV/cm in r²SCAN+rVV10, so its linear values may hold only for much smaller ones.", "r²SCAN+rVV10": -8.9, "PBEsol": -6.2, "LDA": -8.56, "HSE06": -12.76}, {"member": "Ti", "note": "In r²SCAN+rVV10, r²SCAN and HSE06 the polar cell lies 34 to 37% of the way from the pure phase to the tetragonal phase, so its piezoelectric constants can be far from an undistorted one's. The polar phase's softest strain has a modulus of 30 GPa in r²SCAN+rVV10, 22 GPa in r²SCAN, 43 GPa in PBEsol, 62 GPa in LDA and 17 GPa in HSE06, so the constants d that involve it are uncertain. The polar phase's ions don't respond linearly to fields of ±1 MV/cm in r²SCAN+rVV10, so its linear values may hold only for much smaller ones.", "r²SCAN+rVV10": -6.39, "r²SCAN": -6.04, "PBEsol": -8.26, "LDA": -6.97, "HSE06": -6.29}, {"member": "Sn", "note": "In r²SCAN and HSE06 the polar cell lies 28 to 31% of the way from the pure phase to the tetragonal phase, so its piezoelectric constants can be far from an undistorted one's. The polar phase's softest strain has a modulus of 39 GPa in r²SCAN+rVV10, 20 GPa in r²SCAN, 43 GPa in PBEsol, 62 GPa in LDA and 3 GPa in HSE06, so the constants d that involve it are uncertain.", "r²SCAN+rVV10": -7.84, "r²SCAN": -8.87, "PBEsol": -6.67, "LDA": -6.32, "HSE06": -21.33}], "agreement": {"margin": 0.05, "all methods": {"on_each_member's_sign": {"agree": 3, "disagree": 0}, "on_each_pair's_order": {"agree": 0, "disagree": 3}}, "PBEsol against r²SCAN+rVV10": {"on_each_member's_sign": {"agree": 3, "disagree": 0}, "on_each_pair's_order": {"agree": 0, "disagree": 3}, "mean_difference": 0.667, "mean_absolute_difference_as_percent_of_the_mean_size": 24.8, "mean_absolute_difference_in_changes_between_members_as_percent_of_their_mean_size": 182.1}, "LDA against r²SCAN+rVV10": {"on_each_member's_sign": {"agree": 3, "disagree": 0}, "on_each_pair's_order": {"agree": 2, "disagree": 1}, "mean_difference": 0.427, "mean_absolute_difference_as_percent_of_the_mean_size": 10.5, "mean_absolute_difference_in_changes_between_members_as_percent_of_their_mean_size": 83.7}, "HSE06 against r²SCAN+rVV10": {"on_each_member's_sign": {"agree": 3, "disagree": 0}, "on_each_pair's_order": {"agree": 2, "disagree": 1}, "mean_difference": -5.75, "mean_absolute_difference_as_percent_of_the_mean_size": 75.4, "mean_absolute_difference_in_changes_between_members_as_percent_of_their_mean_size": 541.4}, "r²SCAN against r²SCAN+rVV10": {"on_each_member's_sign": {"agree": 2, "disagree": 0}, "on_each_pair's_order": {"agree": 1, "disagree": 0}, "mean_difference": -0.34, "mean_absolute_difference_as_percent_of_the_mean_size": 9.7, "mean_absolute_difference_in_changes_between_members_as_percent_of_their_mean_size": 95.2}}}, {"quantity": "the tetragonal phase's mean static permittivity", "methods_and_checks": ["DFT, for one domain at 0 K, from structures that the learned potential PET-MAD proposed. Each functional has its own relaxations. Against measurements, the static permittivity of stress-free cells in r²SCAN+rVV10 had errors of −31 to +145% (8 values) in HfO2 and its alloys and −11 to +27% (6 values) in ZrO2 and its alloys."], "members": [{"member": "Ce", "r²SCAN+rVV10": 31.6, "r²SCAN": 33.1, "PBEsol": 33.5, "LDA": 30.8, "HSE06": 32.0}, {"member": "Ti", "note": "In r²SCAN and HSE06 the tetragonal cell has distorted with the cell's own period, and only 68 to 75% of the Hf and Zr that could have eight bonds keep them. That can halve its permittivity. The other methods are in a less distorted form.", "r²SCAN+rVV10": 43.3, "r²SCAN": 42.6, "PBEsol": 44.0, "LDA": 38.1, "HSE06": 39.0}, {"member": "Sn", "note": "In HSE06 the tetragonal cell has distorted with the cell's own period, and only 46% of the Hf and Zr that could have eight bonds keep them. That can halve its permittivity. The other methods are in a less distorted form. In r²SCAN+rVV10 the tetragonal cell would deform if it were wholly free, so its permittivity is only that of a held cell. The other methods weren't tested for that.", "PBEsol": 45.6, "LDA": 34.9, "HSE06": 30.5}]}, {"quantity": "the monoclinic phase's mean static permittivity", "methods_and_checks": ["DFT, for one domain at 0 K, from structures that the learned potential PET-MAD proposed. Each functional has its own relaxations. Against measurements, the static permittivity of stress-free cells in r²SCAN+rVV10 had errors of −31 to +145% (8 values) in HfO2 and its alloys and −11 to +27% (6 values) in ZrO2 and its alloys."], "members": [{"member": "Ce", "note": "No value in r²SCAN+rVV10. It distorted past our own limits for counting it as that phase."}, {"member": "Ti", "r²SCAN+rVV10": 21.8, "r²SCAN": 22.2, "PBEsol": 22.9, "LDA": 21.1, "HSE06": 22.2}, {"member": "Sn", "r²SCAN+rVV10": 19.7, "r²SCAN": 19.9, "PBEsol": 20.5, "LDA": 19.6, "HSE06": 19.2}], "agreement": {"margin": 0.2, "all methods": {"on_each_member's_sign": {"agree": 2, "disagree": 0}, "on_each_pair's_order": {"agree": 1, "disagree": 0}}, "r²SCAN against r²SCAN+rVV10": {"on_each_member's_sign": {"agree": 2, "disagree": 0}, "on_each_pair's_order": {"agree": 1, "disagree": 0}, "mean_difference": 0.3, "mean_absolute_difference_as_percent_of_the_mean_size": 1.4, "mean_absolute_difference_in_changes_between_members_as_percent_of_their_mean_size": 9.5}, "PBEsol against r²SCAN+rVV10": {"on_each_member's_sign": {"agree": 2, "disagree": 0}, "on_each_pair's_order": {"agree": 1, "disagree": 0}, "mean_difference": 0.95, "mean_absolute_difference_as_percent_of_the_mean_size": 4.6, "mean_absolute_difference_in_changes_between_members_as_percent_of_their_mean_size": 14.3}, "LDA against r²SCAN+rVV10": {"on_each_member's_sign": {"agree": 2, "disagree": 0}, "on_each_pair's_order": {"agree": 1, "disagree": 0}, "mean_difference": -0.4, "mean_absolute_difference_as_percent_of_the_mean_size": 1.9, "mean_absolute_difference_in_changes_between_members_as_percent_of_their_mean_size": 28.6}, "HSE06 against r²SCAN+rVV10": {"on_each_member's_sign": {"agree": 2, "disagree": 0}, "on_each_pair's_order": {"agree": 1, "disagree": 0}, "mean_difference": -0.05, "mean_absolute_difference_as_percent_of_the_mean_size": 2.2, "mean_absolute_difference_in_changes_between_members_as_percent_of_their_mean_size": 42.9}}}]}